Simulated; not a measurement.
{"reaction": "[Ti(OH)₄(H₂O)₂] + C₃H₇NO₂ ⇌ [Ti(C₃H₆NO₂)(OH)₃(H₂O)] + 2 H₂O", "what": "Exchange of hydroxide, oxide or water for C₃H₇NO₂, to give Ti(IV) with 1 × L-alaninate, at a net charge of 0", "ligand": {"name": "L-alaninate", "as_a_neutral_molecule": "C₃H₇NO₂", "SMILES_without_its_movable_protons,_and_with_its_donors_numbered": "[NH2:1][C@@H](C)C([O-:2])=[O:3]"}, "about": "An equilibrium in water at 25 °C and infinite dilution, of the sort that decides what wet etches, cleans and polishes dissolve and keep in solution. A complex here has one central atom, and is given in its lowest form found, with whatever number of bound waters that has. Ions and ligands are crossed to fill series, so many of these species would really precipitate, polymerise or react further, or form too slowly to be seen, and none of that is considered.", "series": ["Exchange of hydroxide, oxide or water for C₃H₇NO₂, to give M(IV) with 1 × L-alaninate, at a net charge of 0", "Exchange of hydroxide, oxide or water for L, with a charge of 0, to give Ti(IV) with 1 × L, at a net charge of 0", "Exchange of hydroxide, oxide or water for C₃H₇NO₂, to give Ti(IV) with n × L-alaninate, at a net charge of 0", "Exchange of hydroxide, oxide or water for C₃H₇NO₂, to give Ti(IV) with 1 × L-alaninate, at a net charge of q"], "method": {"solvent": "There are two models of the water, both inside a continuum. The fuller one gives each solute 12 explicit outer waters, beyond any that are bound to its centre. The other has no outer waters. The continuum has no hydrogen bonds, and hydrates small or highly charged ions too weakly, so without outer waters a reaction that neutralises charge is often too favourable by many powers of ten.", "structures": "The learned potential OrbMol-v2, with a cheap continuum and corrections from DFT, searched the number of bound waters, the donors, the protons' places, the shape and the conformation. The lowest forms were then relaxed in B3LYP-D4 by PySCF, in C-PCM water with SMD's radii, with def2-SVP on H to F, def2-TZVP on heavier atoms (less the main groups' f functions), and diffuse functions on N, chalcogens and halogens. They were ranked by their free energy in ωB97M-V, the main method, less 8 kJ/mol for each bound water, which is our estimate of its gain from outer waters. The lowest was given outer waters, as were any close second and any likely form with one or two more bound waters, which may last only among outer ones. The lowest of those was then taken, by that method and the potential's vibrations, or by DFT's own where those were in doubt. It's used in every method. The model with no outer waters uses the form from which that cluster was begun, which needn't be its own lowest. Except under its clusters, a species is described below as it is with no outer waters.", "outer_waters": "The learned potential searched about 250 arrangements of the outer waters on that form, and B3LYP-D4 relaxed the whole of the likeliest cluster in which the solute keeps its protons and ligands. Its vibrations are from one-sided differences of DFT's forces, less the potential's estimate of their anharmonic error. A solute X has the chemical potential of X(H₂O)₁₂, less that of (H₂O)₁₂ at a twelfth of the liquid's concentration. One minimum so stands for the liquid's many arrangements. Bound waters may come off as it relaxes, which leaves more than 12 outer ones, and those further ones are subtracted at water's own chemical potential. The solute's conformation isn't searched again among the waters, so it may keep an inner hydrogen bond that they would really open. A free ligand, or an ion with only water's ligands, usually has the mean of two or three independent searches. Any CCSD(T) value with outer waters is ωB97M-V's, plus what CCSD(T) changes in the reaction without them, in which each proton is for this counted as H₃O⁺ less H₂O. There is none if a species has another form among the waters.", "free_energies": "All methods share the terms for nuclear motion: a rigid rotor with B3LYP-D4's unscaled harmonic vibrations, from differences of its forces, with Grimme's free-rotor entropy for modes under about 100 cm⁻¹. Small imaginary wavenumbers, which waters' nearly free turns often give, count as real. The terms include the spin's multiplicity and the symmetry number, which for a complex and its clusters is that of its donors on the nearest ideal polyhedron, halved if it's chiral and its ligand isn't. A linear complex has the whole molecule's, if that is larger. Other forms, conformers and orbital degeneracy aren't counted. Solutes are at 1 mol/L, and water is the pure liquid.", "stand_ins": "So it searched again, with a closed-shell element standing in for the centre, for the outer waters of [Ti(OH)₄(H₂O)₂], and for the outer waters of [Ti(C₃H₆NO₂)(OH)₃(H₂O)]. DFT relaxed both results with the real element, and the second was taken if it was clearly lower or a new form.", "energies": "Final energies are single points by PySCF, in the def2-TZVPD basis with density fitting, in SMD's continuum of water at 25 °C, with SMD18's radii for Br and I and at least 2 Å for each metal. Elements past Kr have def2's scalar-relativistic core potentials, and there is no other relativity, no spin–orbit coupling and no counterpoise correction. The second continuum is C-PCM, with 1.2 times the van der Waals radii (1.32 Å for H, and at least 2.4 Å for metals) and no surface tensions. The values in a vacuum are on the same structures. There most ions with two or more negative charges don't bind their last electrons, which only the basis holds in. CCSD(T) is a composite estimate of its basis limit in a vacuum, with ωB97M-V's solvation energy added: Hartree–Fock in quadruple zeta, MP2's correlation extrapolated from triple and quadruple zeta (both by PySCF), and Psi4's DLPNO-CCSD(T) less its local MP2 in triple zeta, with its normal cut-offs, but for a tight one on pairs and looser ones on triples. The bases are jun-cc-pV(n+d)Z for H, B to F and Al to Cl, cc-pwCVnZ for the d block, and aug-cc-pwCVnZ less its highest diffuse shell for the heavier p block, with core potentials from Cu on. The d block's outer cores and the heavier p block's d shells are correlated, and other cores are frozen. On 14 small reactions of ours, the local approximation was 0.014 eV (0.6% of their mean size) from canonical CCSD(T) on average, and at most 0.04 eV (3%), and bound every complex a little too weakly. The local approximation can err more for a metal's oxo ions than for other species. On seven such reactions it was within 0.04 eV of canonical CCSD(T) for four, and off by 1.0, 2.2 and 2.3 powers of ten for the rest, the last being for HMnO₄'s pKa with no outer waters, which it puts at −2.0 against the canonical −4.3 (about 50% off).", "water": "With outer waters, a water molecule's chemical potential is the step from (H₂O)₁₂ to (H₂O)₁₃, by the means of about 16 searches of each. Without them, it's that of one molecule in the continuum, at 55.34 mol/L.", "properties": "Charges, spins and Wiberg's bond orders are of ωB97M-V's orbitals in SMD, in intrinsic atomic orbitals that are built on the free atoms' Hartree–Fock orbitals. The frontier levels are that calculation's too, where the lowest empty one is often a diffuse state, and the dipole is about the centre of mass.", "tests": "Of 464 species that were searched again with twice the starts, 13 came out over 14 kJ/mol lower with outer waters, which is 2.5 powers of ten in a constant, and 13 as much higher. The largest fall was 25 kJ/mol. Of 925 searches of outer waters on ions that had several, 1 ended over 25 kJ/mol above their middle one, or the lower of two. Such a stray is left out, but wouldn't be noticed in a complex with a ligand, which nearly always has only one. In 189 reactions with no outer waters, ωB97M-V/def2-QZVPPD was 2.9 kJ/mol from the main method on average (4.2% of their free energies' mean size). In 189 reactions with no outer waters, ωB97M-V by Psi4 was 0.9 kJ/mol from the main method on average (1.3% of their free energies' mean size).", "runs": "The runs below include those on rival forms, whose warnings needn't apply to the forms that are used."}, "results": [{"model": "with 12 outer waters", "equation": "[Ti(OH)₄(H₂O)₂] + C₃H₇NO₂ ⇌ [Ti(C₃H₆NO₂)(OH)₃(H₂O)] + 2 H₂O", "known_error": "We found too few measured constants of this sort to check it. As a rough guide, this is the check of our binding constants. Against 553 binding constants that were measured, or follow from measured constants, ωB97M-V's values with 12 outer waters were 2.5 powers of ten off on average (50% of their mean size), with a mean error of +1.8.", "scatter": "Independent searches of one solute's outer waters scatter by about 6 kJ/mol, which here is a standard deviation of about 1.4 in the value.", "log₁₀ K of exchange": {"ωB97M-V": 5.6, "PBE0-D3(BJ)": 6.5, "r²SCAN-D4": 4.4, "CCSD(T)": 6.5}, "agreement": "The 4 methods agree in sign, and span 2.1, or 38% of ωB97M-V's value. They share the structures and the model of the water, whose errors aren't in that spread."}, {"model": "with no outer waters", "equation": "[Ti(OH)₄(H₂O)₂] + C₃H₇NO₂ ⇌ [Ti(C₃H₆NO₂)(OH)₃(H₂O)] + 2 H₂O", "known_error": "We found too few measured constants of this sort to check it. As a rough guide, this is the check of our binding constants. Against 553 binding constants that were measured, or follow from measured constants, ωB97M-V's values with no outer waters were 9.3 powers of ten off on average (185% of their mean size), with a mean error of +9.3.", "log₁₀ K of exchange": {"ωB97M-V": 8.7, "PBE0-D3(BJ)": 9.0, "r²SCAN-D4": 7.4, "LC-ωPBE-D3(BJ)": 9.7, "CCSD(T)": 9.5}, "agreement": "The 5 methods agree in sign, and span 2.3, or 26% of ωB97M-V's value. They share the structures and the model of the water, whose errors aren't in that spread.", "in_another_continuum": {"ωB97M-V in C-PCM": 11.2}}], "free_energy's_parts_kJ_per_mol": {"ωB97M-V energy in a vacuum": -155.8, "ωB97M-V SMD solvation": 115.8, "B3LYP-D4 nuclear motion, with spin and symmetry": -9.5, "total with no outer waters": -49.4, "ωB97M-V change to the model with outer waters": 17.2, "total with 12 outer waters": -32.2}, "species": [{"species": "[Ti(OH)₄(H₂O)₂]", "spin": "singlet", "coordination_number": 6, "shape": "distorted octahedral", "opposite_each_other": ["H₂O and OH", "H₂O and OH", "OH and OH"], "bonds_to_the_centre": [{"donor": "OH", "B3LYP-D4_lengths_Å": [1.843, 1.851, 1.873, 1.9], "ωB97M-V_bond_orders": [0.96, 0.92, 0.86, 0.77]}, {"donor": "H₂O", "B3LYP-D4_lengths_Å": [2.32, 2.424], "ωB97M-V_bond_orders": [0.22, 0.17]}], "ωB97M-V_charges_e": {"Ti": 1.49, "OH, on average": -0.43, "H₂O, on average": 0.12}, "most_positive_proton": {"on": "O", "ωB97M-V_charge_e": 0.427, "B3LYP-D4_bond_length_Å": 0.97}, "ωB97M-V_levels_eV": {"highest filled": -10.737, "lowest empty": 0.595}, "ωB97M-V_dipole_D": 10.85, "ωB97M-V_SMD_solvation_energy_kJ_per_mol": -156.3, "CCSD_T1_diagnostic": 0.0224, "B3LYP-D4_zero_point_energy_kJ_per_mol": 260.5, "symmetry_number": 2, "searched": {"relaxations by the learned potential": 264, "constitutions ranked by DFT": 17, "forms that DFT began to relax": 7}, "other_forms": [{"form": "[Ti(OH)₄]", "spin": "singlet", "shape": "tetrahedral", "donors": {"OH": 4}, "free_energy_above_it_with_no_outer_waters_kJ_per_mol": {"ωB97M-V": -23.2, "PBE0-D3(BJ)": -31.7, "r²SCAN-D4": -17.3, "LC-ωPBE-D3(BJ)": -33.4}}, {"form": "[Ti(OH)₄(H₂O)]", "spin": "singlet", "shape": "trigonal bipyramidal", "donors": {"OH": 4, "H₂O": 1}, "free_energy_above_it_with_no_outer_waters_kJ_per_mol": {"ωB97M-V": -15.1, "PBE0-D3(BJ)": -18.9, "r²SCAN-D4": -11.7, "LC-ωPBE-D3(BJ)": -19.8}}], "forms_compared_with_outer_waters": {"about": "Each is from its own search, and as DFT left it. Their free energies are by ωB97M-V and the learned potential's vibrations, and are unsure by about 10 kJ/mol. ", "forms": [{"form": "[Ti(OH)₄(H₂O)₂]", "spin": "singlet", "shape": "octahedral", "donors": {"OH": 4, "H₂O": 2}, "free_energy_kJ_per_mol": 0}, {"form": "[Ti(OH)₄(H₂O)]", "spin": "singlet", "shape": "trigonal bipyramidal", "donors": {"OH": 4, "H₂O": 1}, "free_energy_kJ_per_mol": 0}, {"form": "[Ti(OH)₄]", "spin": "singlet", "shape": "tetrahedral", "donors": {"OH": 4}, "free_energy_kJ_per_mol": 4}]}, "its_clusters_with_outer_waters": [{"hydrogen_bonds_given_to_the_outer_waters": 8, "hydrogen_bonds_taken_from_them": 6, "ωB97M-V_charge_on_them_e": 0.03, "B3LYP-D4_bonds_to_the_centre_Å": {"OH": [1.845, 1.846, 1.859, 1.969], "H₂O": [2.232, 2.536]}, "ωB97M-V_chemical_potential_less_that_with_no_outer_waters_kJ_per_mol": 7.1}, {"hydrogen_bonds_given_to_the_outer_waters": 6, "hydrogen_bonds_taken_from_them": 6, "ωB97M-V_charge_on_them_e": 0.01, "B3LYP-D4_bonds_to_the_centre_Å": {"OH": [1.823, 1.834, 1.872, 1.958], "H₂O": [2.372, 2.415]}, "ωB97M-V_chemical_potential_less_that_with_no_outer_waters_kJ_per_mol": -1.8}]}, {"species": "C₃H₇NO₂", "spin": "singlet", "the_ligands'_movable_protons_are_on": {"amine N": 1}, "most_positive_proton": {"on": "N", "ωB97M-V_charge_e": 0.387, "B3LYP-D4_bond_length_Å": 1.028}, "ωB97M-V_most_negative_donor's_charge_e": -0.76, "ωB97M-V_levels_eV": {"highest filled": -9.935, "lowest empty": 1.035}, "ωB97M-V_dipole_D": 15.22, "ωB97M-V_SMD_solvation_energy_kJ_per_mol": -184.0, "CCSD_T1_diagnostic": 0.0149, "B3LYP-D4_zero_point_energy_kJ_per_mol": 286.6, "symmetry_number": 1, "searched": {"relaxations by the learned potential": 352, "constitutions ranked by DFT": 4, "forms that DFT began to relax": 12}, "its_clusters_with_outer_waters": [{"hydrogen_bonds_given_to_the_outer_waters": 2, "hydrogen_bonds_taken_from_them": 5, "ωB97M-V_charge_on_them_e": -0.18, "ωB97M-V_chemical_potential_less_that_with_no_outer_waters_kJ_per_mol": -11.4}, {"hydrogen_bonds_given_to_the_outer_waters": 2, "hydrogen_bonds_taken_from_them": 4, "ωB97M-V_charge_on_them_e": -0.12, "ωB97M-V_chemical_potential_less_that_with_no_outer_waters_kJ_per_mol": -6.8}, {"hydrogen_bonds_given_to_the_outer_waters": 3, "hydrogen_bonds_taken_from_them": 5, "ωB97M-V_charge_on_them_e": -0.12, "ωB97M-V_chemical_potential_less_that_with_no_outer_waters_kJ_per_mol": -10.7}]}, {"species": "[Ti(C₃H₆NO₂)(OH)₃(H₂O)]", "spin": "singlet", "coordination_number": 6, "shape": "distorted octahedral", "opposite_each_other": ["H₂O and OH", "OH and amine N of C₃H₆NO₂", "OH and carboxyl O of C₃H₆NO₂"], "bonds_to_the_centre": [{"donor": "carboxyl O of C₃H₆NO₂", "B3LYP-D4_lengths_Å": [2.022], "ωB97M-V_bond_orders": [0.48]}, {"donor": "amine N of C₃H₆NO₂", "B3LYP-D4_lengths_Å": [2.233], "ωB97M-V_bond_orders": [0.34]}, {"donor": "OH", "B3LYP-D4_lengths_Å": [1.836, 1.841, 1.853], "ωB97M-V_bond_orders": [0.98, 0.95, 0.93]}, {"donor": "H₂O", "B3LYP-D4_lengths_Å": [2.302], "ωB97M-V_bond_orders": [0.21]}], "ωB97M-V_charges_e": {"Ti": 1.47, "C₃H₆NO₂": -0.44, "OH, on average": -0.39, "H₂O": 0.13}, "most_positive_proton": {"on": "O", "ωB97M-V_charge_e": 0.431, "B3LYP-D4_bond_length_Å": 0.971}, "ωB97M-V_levels_eV": {"highest filled": -10.221, "lowest empty": 0.598}, "ωB97M-V_dipole_D": 12.58, "ωB97M-V_SMD_solvation_energy_kJ_per_mol": -162.9, "CCSD_T1_diagnostic": 0.0212, "B3LYP-D4_zero_point_energy_kJ_per_mol": 421.6, "symmetry_number": 1, "searched": {"relaxations by the learned potential": 220, "constitutions ranked by DFT": 32, "forms that DFT began to relax": 9}, "other_forms": [{"form": "[Ti(C₃H₆NO₂)(OH)₃]", "spin": "singlet", "shape": "trigonal bipyramidal", "donors": {"amine N of C₃H₆NO₂": 1, "carboxyl O of C₃H₆NO₂": 1, "OH": 3}, "free_energy_above_it_with_no_outer_waters_kJ_per_mol": {"ωB97M-V": 6.6, "PBE0-D3(BJ)": 1.4, "r²SCAN-D4": 7.3, "LC-ωPBE-D3(BJ)": 1.8}}], "B3LYP-D4_harmonic_wavenumbers_cm⁻¹": "46 55 81 124 136 144 167 184 192 213 220 225 238 241 248 260 274 299 338 378 415 482 493 512 534 549 563 603 609 644 664 679 780 866 941 1021 1046 1131 1151 1224 1296 1358 1376 1393 1443 1448 1573 1582 1667 3036 3060 3123 3141 3472 3548 3753 3793 3802 3815 3832", "B3LYP-D4_atoms_Å": "Ti 0.000 0.000 0.000; N 0.906 -2.027 -0.236; C 0.372 -2.996 0.741; C 1.340 -4.125 1.071; C -0.106 -2.212 1.968; O -0.311 -0.948 1.758; O -0.317 -2.764 3.049; H 1.914 -1.911 -0.100; H 0.780 -2.374 -1.189; H -0.550 -3.417 0.305; H 0.882 -4.833 1.777; H 1.606 -4.673 0.155; H 2.262 -3.726 1.524; O 0.911 0.445 -1.537; O -1.615 -0.519 -0.701; O -0.427 1.658 0.709; O 2.043 0.264 1.026; H 1.554 -0.072 -2.045; H -1.743 -0.620 -1.657; H 0.092 2.104 1.396; H 1.997 0.349 1.991; H 2.539 1.041 0.720", "its_clusters_with_outer_waters": [{"hydrogen_bonds_given_to_the_outer_waters": 5, "hydrogen_bonds_taken_from_them": 6, "ωB97M-V_charge_on_them_e": 0.0, "B3LYP-D4_bonds_to_the_centre_Å": {"carboxyl O of C₃H₆NO₂": [2.032], "amine N of C₃H₆NO₂": [2.246], "OH": [1.826, 1.858, 1.86], "H₂O": [2.266]}, "ωB97M-V_chemical_potential_less_that_with_no_outer_waters_kJ_per_mol": -7.9}], "the_first_cluster's_B3LYP-D4_atoms_Å": "Ti 0.000 0.000 0.000; N 0.733 -2.117 -0.163; C 0.032 -3.024 0.766; C 0.854 -4.241 1.169; C -0.463 -2.184 1.945; O -0.558 -0.922 1.722; O -0.790 -2.703 3.025; H 1.736 -2.128 0.033; H 0.630 -2.444 -1.125; H -0.892 -3.355 0.261; H 0.267 -4.912 1.810; H 1.156 -4.800 0.271; H 1.760 -3.935 1.716; O 1.071 0.346 -1.478; O -1.545 -0.397 -0.890; O -0.443 1.686 0.648; O 1.925 0.202 1.178; H 1.877 -0.172 -1.742; H -1.517 -0.305 -1.871; H 0.024 2.132 1.398; H 1.787 0.221 2.161; H 2.350 1.074 0.969; O 0.973 2.969 2.651; H 1.173 2.176 3.196; H 1.741 3.035 2.045; O -0.871 3.639 -1.142; H -1.255 4.411 -0.701; H -0.795 2.931 -0.445; O -0.861 0.186 -3.540; H -1.228 1.101 -3.592; H -0.044 0.287 -3.006; O 0.920 -2.854 6.703; H 1.879 -2.731 6.761; H 0.791 -3.545 6.007; O 1.592 0.517 3.851; H 0.902 -0.008 4.347; H 2.398 0.469 4.386; O 4.032 -1.455 0.502; H 3.349 -0.836 0.853; H 4.883 -1.063 0.748; O 1.790 2.978 -1.776; H 1.539 2.021 -1.753; H 0.936 3.430 -1.612; O 2.927 2.686 0.660; H 2.583 2.896 -0.251; H 3.877 2.875 0.644; O -0.304 -0.913 5.119; H 0.143 -1.524 5.751; H -0.602 -1.507 4.394; O 0.322 -4.620 4.682; H -0.038 -4.017 3.993; H 1.072 -5.063 4.258; O 3.270 -1.110 -2.116; H 3.661 -1.249 -1.218; H 3.929 -0.595 -2.605; O -1.923 2.744 -3.510; H -1.570 3.109 -2.661; H -1.565 3.322 -4.200"}], "run_times": ["a search by a learned potential (OrbMol-v2, with a cheap continuum), with single points by B3LYP-D4 in C-PCM water in PySCF, 3 runs (3 to 18 atoms): 18 to 155 s each on 8 vCPUs (AMD EPYC).", "relaxation of the likeliest forms by B3LYP-D4 in C-PCM water, in PySCF, 3 runs (15 to 25 atoms): 50 to 715 s each on 8 vCPUs (AMD EPYC, Intel Xeon).", "a search by a learned potential (OrbMol-v2, with a cheap continuum), with single points and forces by B3LYP-D4 in C-PCM water in PySCF, 2 runs (13 to 18 atoms): 142 to 146 s each on 8 vCPUs (AMD EPYC, Intel Xeon).", "relaxation of the likeliest forms by B3LYP-D4 in C-PCM water, in PySCF, 3 runs (3 to 13 atoms): 17 to 257 s each on 4 vCPUs (AMD EPYC).", "vibrations by B3LYP-D4 in C-PCM water, in PySCF, 4 runs (3 to 13 atoms): 5 to 366 s each on 4 vCPUs (AMD EPYC, Intel Xeon).", "def2-TZVPD single points in PySCF, in four functionals in SMD water, and in ωB97M-V also in C-PCM and a vacuum, 12 runs (3 to 22 atoms): 11 to 754 s each on 4 vCPUs (AMD EPYC, Intel Xeon).", "vibrations by B3LYP-D4 in C-PCM water, in PySCF, 3 runs (15 to 22 atoms): 216 to 592 s each on 16 vCPUs (AMD EPYC).", "a search for forms with more bound waters by a learned potential (OrbMol-v2, with a cheap continuum), with single points by B3LYP-D4 in C-PCM water in PySCF, 2 runs (18 to 25 atoms): 66 to 88 s each on 8 vCPUs (AMD EPYC, Intel Xeon).", "a search of outer waters by a learned potential (OrbMol-v2, with a cheap continuum), 12 runs (45 to 58 atoms): 400 to 1,547 s each on 32 vCPUs (AMD EPYC, Intel Xeon).", "relaxation with outer waters by B3LYP-D4 in C-PCM water, in PySCF, 21 runs (45 to 58 atoms): 397 to 2,056 s each on 16 vCPUs (AMD EPYC, Intel Xeon).", "a search of outer waters by a learned potential (OrbMol-v2, with a cheap continuum), with a closed-shell stand-in for the centre, 9 runs (45 to 58 atoms): 612 to 1,769 s each on 32 vCPUs (AMD EPYC, Intel Xeon).", "def2-TZVPD single points in PySCF, in three functionals in SMD water, 11 runs (45 to 51 atoms): 658 to 1,201 s each on 16 vCPUs (AMD EPYC, Intel Xeon).", "vibrations with outer waters by B3LYP-D4 in C-PCM water, in PySCF, 10 runs (49 to 58 atoms): 1,324 to 3,799 s each on 32 vCPUs (AMD EPYC, Intel Xeon).", "a search by a learned potential (OrbMol-v2, with a cheap continuum), with single points and forces by B3LYP-D4 in C-PCM water in PySCF (28 atoms): 628 s on 16 vCPUs (AMD EPYC).", "def2-TZVPD single points in PySCF, in three functionals in SMD water (58 atoms): 1,041 s on 32 vCPUs (AMD EPYC)."]}